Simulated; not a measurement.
{"formula": "RbCoC4O4", "space_group": "C2/c", "property": "refractive index and optical absorption", "method": {"name": "r²SCAN by independent particles, moved to HSE06's gap, without excitons, local fields, phonons or spin–orbit coupling", "program": "dft", "known_error": "In our tests on 54 crystals with direct gaps over 1.2 eV, it missed the refractive index measured below the gap by 3% on average, while Abbe numbers were about a quarter too high, and absorption near the edge was often only half the measured."}, "notes": ["The onsets share the error of HSE06's gap. In our tests on eight compounds of Cr, Fe, Co or Ni without moments, HSE06's gap was always wider than the measured one, by 0.5 to 2.3 eV, about as much as it lay above plain r²SCAN's.", "Coordinates of k are in the reciprocal axes of the conventional cell.", "The remaining notes are on the crystal's structure and ground state.", "The gap in r²SCAN is typically 20 to 30% too narrow, by our tests."], "caution": "Some of these results are doubtful; see the notes after them.", "structure": {"cell": {"a": 22.287, "b": 5.852, "c": 14.389, "beta": 125.71}, "sites": [["Rb", "8f", 0.1721, 0.045, 0.0607], ["Co", "8f", 0.1243, 0.2909, 0.2626], ["C", "8f", 0.0393, 0.1674, 0.1566], ["C", "8f", 0.1081, 0.4573, 0.3465], ["C", "8f", 0.1518, 0.4851, 0.2033], ["C", "8f", 0.1863, 0.0722, 0.3421], ["O", "8f", 0.0176, 0.0887, 0.4122], ["O", "8f", 0.0969, 0.4276, 0.9001], ["O", "8f", 0.1711, 0.3782, 0.6672], ["O", "8f", 0.2261, 0.077, 0.8976]], "relaxed_in": "r²SCAN", "starting_structure": "a measured one from the Crystallography Open Database"}, "values": {"refractive_index_at_long_wavelengths": 1.74, "electronic_permittivity": 3.02, "refractive_index_at_589_nm": 1.79, "refractive_index_at_589_nm_by_polarisation": {"at 11° from c": 1.76, "at 24° from a": 1.78, "along b": 1.83}, "birefringence_at_long_wavelengths": 0.062, "birefringence_at_589_nm": 0.071, "abbe_number": 19, "onset_of_direct_absorption_at_1_per_μm_eV": 5.12, "onset_above_band_gap_eV": 0.01, "onset_of_direct_absorption_at_10_per_μm_eV": 5.18, "direct_absorption_at_589_nm_per_μm": 0, "efficiency_of_an_ideal_solar_cell_0.5_μm_thick_by_direct_absorption_percent": 0.0}, "ground_state": {"method": "r²SCAN", "program": "dft", "energy_above_hull_meV_per_atom": 257, "magnetic_order": "none"}, "notes_on_the_results": {"notes": ["Every transition is moved up by 0.92 eV, which makes the least direct gap 5.12 eV, as in HSE06. That is also its band gap.", "The transition across r²SCAN's least direct gap, at a point near k = (0.11, 0.41, 0), is weak: its Kane energy 2|p|²/m is 0.17 eV, as a mean over polarisations. That is summed over the 2 transitions within about 0.03 eV of the lowest. The first transition at that point whose mean Kane energy is 1 eV or more lies 0.14 eV higher. But absorption is strong just above that gap, so the transition across the least direct gap doesn't describe the edge.", "The polarisations' onsets lie close together: their spread, from where one reaches 1 per μm to where all do, is 0.02 eV.", "Up to 12 eV, the mean ε₂, smoothed by 0.1 eV, has peaks of 8.6 at 5.5 eV, 4.4 at 7.2 eV and 4.3 at 11.2 eV.", "If this gap lies between the filled and the empty d levels of Co, HSE06 may overstate it, since in pyrite it sets such levels over 1 eV farther apart than GW does (Zhang and Jiang, 2021, Front. Chem. 9, 747972). The onsets would then be too high, and the index too low."]}, "run_times": {"this_property": ["HSE06 single point with band energies (40 atoms, 12 k-points, bands at 5 k-points): 34 s on 32 vCPUs (AMD EPYC).", "r²SCAN single point with independent-particle optics (40 atoms, 24 k-points, 300 bands, k·p interpolation between the k-points): 61 s on 16 vCPUs (AMD EPYC).", "r²SCAN single point with independent-particle optics (40 atoms, 24 k-points, 1 k-point for the optics, 99 empty bands): 24 s on 16 vCPUs (AMD EPYC).", "Together these used 41 vCPU-minutes."]}}